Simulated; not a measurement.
{"material": "amorphous Ga₄₀In₃₂Zn₂₈ oxide", "nominal_atomic_percent": {"Ga": 16.95, "In": 13.56, "O": 57.63, "Zn": 11.86}, "how_its_cells_were_made": "The learned potential PET-MAD-S 1.6 cooled 6 melts of about 98 atoms (starting temperature 3100 to 3700 K) at 69 to 81 K/ps, with its pressure corrected to DFT's, to 45% of their starting temperature, and then to 300 K in a few ps. VASP, in r²SCAN+rVV10 without spin, then relaxed each glass's atoms and volume at 0 K. Springs kept the hot anions from pairing. So fast a quench leaves more disorder than a real glass has, and the composition may really crystallise or unmix.", "cell": "Number 2 of 6. One cell's values scatter about the glass's.", "atoms_in_the_cell": {"Ga": 16, "In": 14, "O": 57, "Zn": 12}, "structure": {"method": "A learned potential's quench, last relaxed in r²SCAN+rVV10 by our DFT code.", "cubic_cell_side_angstrom": 10.763, "positions_angstrom": {"Ga": [[2.23, 10.44, 8.71], [6.85, 8.56, 1.81], [8.9, 0.39, 2.21], [2.93, 1.34, 0.55], [7.83, 2.51, 8.33], [3.39, 2.49, 8.41], [7.08, 10.27, 9.82], [5.33, 7.5, 5.18], [4.37, 6.52, 7.92], [0.65, 7.83, 2.38], [0.35, 2.15, 7.38], [6.12, 5.28, 2.89], [9.04, 4.53, 6.63], [10.02, 5.61, 9.68], [10.51, 10.65, 5.05], [1.56, 4.91, 7.22]], "In": [[3.54, 9.29, 2.86], [4.04, 5.93, 0.89], [10.3, 1.14, 10.09], [5.8, 2.81, 0.19], [1.11, 4.4, 1.62], [7.89, 7.25, 7.17], [3.69, 2.64, 3.5], [2.95, 5.8, 4.35], [9.01, 10.17, 7.78], [7.01, 10.19, 4.76], [1.91, 7.2, 10.07], [0.83, 7.96, 6.85], [7.08, 5.61, 9.79], [5.65, 4.28, 6.38]], "O": [[7.35, 0.76, 8.27], [10.35, 0.5, 3.34], [9.69, 2.53, 8.59], [6.61, 0.85, 0.24], [5.87, 5.03, 0.63], [7.27, 3.52, 9.73], [10.06, 7.57, 3.61], [9.41, 1.75, 1.1], [5.07, 2.82, 7.77], [5.37, 10.46, 5.95], [2.27, 5.23, 0.17], [7.08, 8.14, 5.28], [7.63, 3.35, 6.66], [4.09, 10.1, 9.11], [8.67, 6.76, 10.39], [6.18, 5.92, 7.85], [1.75, 3.24, 8.1], [8.83, 10.56, 5.73], [0.24, 0.35, 8.1], [1.49, 6.18, 2.85], [10.75, 3.91, 6.41], [0.77, 6.03, 8.6], [0.31, 7.68, 0.55], [4.27, 4.95, 2.78], [6.94, 6.92, 2.59], [1.6, 0.62, 10.28], [9.03, 10.14, 9.96], [4.01, 6.9, 9.62], [8.81, 5.42, 8.24], [5.32, 2.68, 4.97], [1.75, 8.67, 8.56], [7.52, 4.08, 2.83], [5.76, 9.53, 3.01], [8.81, 5.96, 5.52], [5.26, 2.32, 2.16], [6.31, 8.82, 0.09], [3.49, 5.19, 6.98], [2.06, 2.34, 1.9], [10.46, 4.08, 3.2], [1.14, 9.59, 5.6], [4.52, 7.91, 6.78], [0.63, 1.49, 5.63], [3.86, 7.67, 4.14], [8.54, 9.36, 1.84], [9.66, 8.24, 7.4], [3.88, 10.69, 1.23], [2.39, 3.8, 4.59], [10.2, 4.41, 0.31], [5.74, 5.69, 4.85], [7.47, 0.85, 3.3], [2.93, 0.92, 7.44], [1.28, 6.21, 5.79], [1.5, 9.41, 2.59], [3.07, 0.59, 3.91], [3.48, 7.91, 1.17], [3.85, 2.48, 10.2], [7.08, 8.97, 8.23]], "Zn": [[0.55, 3.08, 4.57], [1.4, 0.58, 2.76], [9.05, 3.65, 1.73], [2.45, 0.32, 5.69], [10.63, 5.82, 4.3], [5.72, 0.42, 1.89], [6.73, 2.57, 3.65], [9.36, 8.48, 0.18], [5.27, 1.4, 6.55], [5.23, 9.5, 7.67], [8.28, 7.12, 3.99], [4.35, 9.05, 10.64]]}}, "density": {"method": "The volume that VASP's r²SCAN+rVV10 gave after the learned potential's quench.", "known_error": "It was 4% from the measured density (root mean square) in 45 oxide glasses and dense films.", "g_per_cm3": 5.89}, "thermal_conductivity": {"method": "Calculated by the harmonic theory of Allen and Feldman, in r²SCAN+rVV10 without spin, by our plane-wave PAW DFT code. That relaxed the cell's atoms again at its volume, to 0.003 eV/Å, and found its force constants by perturbation theory, at 500 eV and Γ. They were interpolated to 4×4×4 wavevectors, with the long-ranged forces of the Born charges. A mode's diffusivity sums its couplings to the others by the heat flux, and we gave that sum's delta function a Gaussian's standard deviation of 1 meV, which is four spacings of the lower half of the modes. The modes have Bose–Einstein statistics, and the structure is frozen at every temperature. Anharmonicity, the long free paths of sound waves, any electrons' heat and a film's interfaces are left out.", "known_error": "It usually reads low, and it failed its check on films. For about 55 bulk oxide glasses at room temperature, it gave a median 0.8 of the measured value, and 0.65 to 1.1 for eight in ten. About a quarter of those were measured as diffusivities, which we multiplied by our own heat capacities. For 19 oxide and nitride films the median was 0.8 too, but that range was 0.5 to 1.6, and it predicted the changes between one laboratory's films no better than assuming none. In–Zn and In–Ga–Zn oxides read 0.45 to 0.75, and no oxide of Hf or Zr could be checked. Other temperatures are nearly unchecked, and the cold values can be much lower still, as Si₃N₄'s was at 100 K.", "at_300_k_w_per_m_k": 0.736, "along_x_y_and_z_at_300_k_w_per_m_k": [0.712, 0.727, 0.769], "by_temperature_w_per_m_k": {"100 K": 0.44, "150 K": 0.563, "200 K": 0.643, "250 K": 0.698, "300 K": 0.736, "400 K": 0.782, "500 K": 0.807, "600 K": 0.822}}, "dielectric_response": {"method": "Perturbation theory in r²SCAN+rVV10 by our DFT code, on a shifted 2×2×2 mesh, with the ions' part from the harmonic modes at Γ. One soft mode can dominate that part in a cell.", "known_error": "These weren't themselves checked against measurements. In 356 oxide cells both constants were a median 2% above those of a method in VASP, whose static constant erred by about 25% against measured oxides. That one was 1.6 to 1.8 times too high for five of nine films with much La or Zr, and only 0.4 to 0.6 of the four highest measured constants, those of Nb₂O₅, SrTa₂O₆, LaLuO₃ and a bismuth borate.", "electronic_dielectric_constant": 4.06, "static_dielectric_constant": 13.7, "mean_born_charges_e": {"Ga": 2.92, "In": 3.21, "O": -2.05, "Zn": 2.1}}, "run_times": ["r²SCAN+rVV10 relaxation, perturbation theory with a field and Allen–Feldman sums in our DFT code (99 atoms): 786 s on 16 vCPUs (AMD EPYC)."]}